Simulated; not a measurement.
{"title": "Fe dissolved in orthorhombic MoN", "series": ["Fe in conducting nitrides, between the sites", "Fe in conducting nitrides, on a metal's site", "Fe in conducting nitrides, on a non-metal's site", "Guests in orthorhombic MoN, between the sites", "Guests in orthorhombic MoN, on the Mo site", "Guests in orthorhombic MoN, on the N site"], "method": "Plane-wave PAW DFT in our DFT code, in a neutral periodic cell of the ideal crystal, of fixed size, at 0 K, with no zero-point energy or spin–orbit coupling. The learned potential PET-OMat-S 1.0 proposed starting structures, and gives none of the values. r²SCAN relaxed them with quicker settings: a 2×2×2 k-mesh, a smearing of 0.2 eV, coarser grids, larger cores for a host's late metals, and plane waves that fade out around 390 eV. r²SCAN's energies are single points at those structures, on a 7×7×6 mesh (interpolated from a coarser one) with that cutoff at 510 eV and a search for lower electronic and magnetic states, and are extrapolated from a smearing of 0.1 eV to none. PBEsol, RPBE and optB86b-vdW gave single points on the coarse mesh, with spin only where r²SCAN has moments and with those structures stretched to each one's own lattice, and take r²SCAN's correction for the mesh. As a second code, VASP repeated r²SCAN's single points on the coarse mesh, at 600 eV and with its own PAW datasets, and takes the same correction. It's left out where its run seems to have lost the guest's moment, or didn't converge.", "definitions": "A solution energy is that of putting one guest atom in the crystal, and is positive where that costs energy. The guest comes from body-centred cubic Fe, whose atoms' moments, in μB, are 2.6 in r²SCAN, 2.1 in PBEsol, 2.2 in RPBE and 2.1 in optB86b-vdW. A removed host atom goes to a reservoir at either of two limits. Each is where the host meets that pure element (body-centred cubic Mo; N₂ gas) or, if that comes first, where the other element's vacancies cost nothing. Each method has its own limits, which are named as in r²SCAN. These are outer bounds, which ignore antisites, the host's other compounds and any that the guest would form. A relaxation volume is by how much the defect would swell the crystal at a fixed shape (which the bulk modulus also assumes), from the cell's pressure. The strain energy is roughly what that swelling would take off the solution energy, and hasn't been taken off. A route's highest saddle includes the making of any vacancy, and so is its activation energy in equilibrium, along its easiest direction. Routes and sites that aren't listed aren't compared, and may be lower.", "known_errors": "These solution energies haven't been checked against measurements. Interstitials' barriers in compounds haven't been checked against measurements. In compounds, activation energies were on average 51% off the measured ones, and 9 of 10 were too high. That misses our mark for the values. In tests, a final mesh 1.6 times as dense moved 9 solution energies by 0.03 eV on average (0.9% of their size, and 0.06 eV at most). Cells of twice the size moved 15 solution energies by 0.05 eV on average (1.4% of their size, and 0.19 eV at most). VASP in our DFT code's place moved 9 solution energies by 0.01 eV on average (0.3% of their size, and 0.03 eV at most).", "doubts": ["Some of these results are doubtful; see the notes after them."], "host": {"name": "orthorhombic MoN", "structure": "MnP type, a distortion of the NiAs stacking, as a model of the hexagonal δ phase, which is unstable at 0 K in r²SCAN", "space_group": "Pnma (62)", "r²SCAN lattice constants, Å": [5.619, 2.854, 5.016], "r²SCAN bulk modulus, GPa": 355, "supercell": "96 sites, at least 10.24 Å from their images", "formation energy, eV per atom": {"r²SCAN": -0.51, "PBEsol": -0.61, "RPBE": -0.22, "optB86b-vdW": -0.59, "r²SCAN in VASP": -0.52}, "r²SCAN mean Bader charges, e": {"Mo": 1.48, "N": -1.48}, "r²SCAN chemical potentials, in eV from the pure elements'": {"Mo-rich": {"Mo": 0.0, "N": -1.03}, "N-rich": {"Mo": -1.03, "N": 0.0}}}, "sites": {"on the Mo site": {"solution energy, eV": {"against pure Mo": {"r²SCAN": 1.02, "PBEsol": 1.21, "RPBE": 0.98, "optB86b-vdW": 1.17}, "Mo-rich": {"r²SCAN": 1.02, "PBEsol": 1.21, "RPBE": 0.98, "optB86b-vdW": 1.17}, "N-rich": {"r²SCAN": 0.0, "PBEsol": 0.13, "RPBE": 0.54, "optB86b-vdW": 0.09}}, "agreement": "r²SCAN, PBEsol, RPBE and optB86b-vdW put its value against pure Mo from 0.98 to 1.21 eV, a spread of 23% of r²SCAN's value.", "in r²SCAN": {"guest's nearest atoms' distances, Å": {"N": [2.11, 2.15, 2.16, 2.2, 2.22, 2.37], "Mo": [2.63, 2.64]}, "guest's Bader charge, e": 1.12, "guest's Bader volume, Å³": 8.6, "guest's moment, μB": 3.08, "relaxation volume, Å³": -1.6, "those distances in the perfect crystal, Å": {"N": [2.15, 2.18, 2.18, 2.18, 2.18, 2.22], "Mo": [2.65, 2.65]}, "guest's distance from the site, Å": 0.08, "largest move of a host atom, Å": 0.08, "strain energy of the fixed cell, eV": 0.0, "atoms around the guest (x y z from it, Å)": "N 1.48 0.00 1.50; N -1.47 1.43 0.64; N -1.50 -1.43 0.61; N 1.29 -1.43 -1.07; N 1.33 1.44 -1.03; N -1.36 0.01 -1.94; Mo 0.00 -1.49 2.17; Mo 0.01 1.50 2.16; Mo 2.74 -0.05 -0.35; Mo -2.78 0.05 -0.37; Mo -0.01 -2.89 -0.09; Mo -0.01 2.90 -0.09; Mo 0.00 -1.46 -2.84; Mo 0.01 1.48 -2.87; N -1.28 0.03 3.14"}}, "on the N site": {"solution energy, eV": {"against pure N": {"r²SCAN": 5.75, "PBEsol": 4.96, "RPBE": 4.3, "optB86b-vdW": 4.91, "r²SCAN in VASP": 5.77}, "Mo-rich": {"r²SCAN": 4.72, "PBEsol": 3.75, "RPBE": 3.87, "optB86b-vdW": 3.73, "r²SCAN in VASP": 4.72}, "N-rich": {"r²SCAN": 5.75, "PBEsol": 4.82, "RPBE": 4.3, "optB86b-vdW": 4.8, "r²SCAN in VASP": 5.75}}, "agreement": "r²SCAN, PBEsol, RPBE and optB86b-vdW put its value against pure N from 4.30 to 5.75 eV, a spread of 25% of r²SCAN's value.", "in r²SCAN": {"guest's nearest atoms' distances, Å": {"Mo": [2.23, 2.23, 2.25, 2.34, 2.34, 2.39], "N": [2.88, 2.88, 2.89]}, "guest's Bader charge, e": -0.45, "guest's Bader volume, Å³": 11.0, "guest's moment, μB": 0.6, "relaxation volume, Å³": 8.4, "those distances in the perfect crystal, Å": {"Mo": [2.15, 2.18, 2.18, 2.18, 2.18, 2.22]}, "guest's distance from the site, Å": 0.08, "largest move of a host atom, Å": 0.22, "strain energy of the fixed cell, eV": 0.08, "atoms around the guest (x y z from it, Å)": "Mo -1.26 -1.51 -1.04; Mo -1.27 1.51 -1.02; Mo -1.24 -0.06 1.88; Mo 1.61 1.55 -0.69; Mo 1.60 -1.56 -0.69; Mo 1.64 -0.10 1.74; N 0.06 -2.88 0.04; N 0.06 2.88 0.04; N 0.25 1.44 -2.49; N 0.25 1.41 2.53; N 0.25 -1.48 -2.54; N 0.24 -1.44 2.59; N -2.53 1.43 0.84; N -2.58 -1.45 0.87; N -2.71 -0.02 -1.70; N 2.85 -0.01 -1.66; Mo -1.22 0.02 -3.22; N 3.03 1.40 0.86"}}, "added, as an interstitial": {"solution energy, eV": {"r²SCAN": 4.36, "PBEsol": 3.08, "RPBE": 3.45, "optB86b-vdW": 3.27, "r²SCAN in VASP": 4.34}, "agreement": "r²SCAN, PBEsol, RPBE and optB86b-vdW put it from 3.08 to 4.36 eV, a spread of 29% of r²SCAN's value.", "in r²SCAN": {"form": "The guest lies off the sites, 1.65 Å from the nearest.", "guest's nearest atoms' distances, Å": {"N": [1.79, 1.8, 1.81]}, "guest's Bader charge, e": 0.42, "guest's Bader volume, Å³": 7.6, "guest's moment, μB": 0.0, "relaxation volume, Å³": 11.6, "atoms around the guest (x y z from it, Å)": "N 0.09 1.56 -0.89; N 0.07 -1.56 -0.90; N -0.15 -0.01 1.80; Mo -1.52 0.00 -1.80; Mo -1.50 -1.61 0.86; Mo -1.53 1.60 0.86; Mo 1.49 -1.59 0.97; Mo 1.51 1.58 0.96; Mo 1.49 -0.01 -1.91; N 2.73 0.00 -0.02; N -2.91 0.00 -0.04; N -0.09 2.83 1.71; N -0.09 -2.88 1.71; N -0.03 -0.01 -3.40", "strain energy of the fixed cell, eV": 0.15}}}, "compared": {"Mo-rich": {"lowest of these sites": {"r²SCAN": "Mo site", "PBEsol": "Mo site", "RPBE": "Mo site", "optB86b-vdW": "Mo site"}, "each route's highest saddle over the guest on its lowest site, eV": {"as an interstitial": {"r²SCAN": 6.93, "PBEsol": 6.05, "RPBE": 6.02, "optB86b-vdW": 5.95}, "by Mo vacancies": {"r²SCAN": 3.25, "PBEsol": 3.51, "RPBE": 2.66, "optB86b-vdW": 3.42}}, "lowest of these routes": {"r²SCAN": "by Mo vacancies", "PBEsol": "by Mo vacancies", "RPBE": "by Mo vacancies", "optB86b-vdW": "by Mo vacancies"}}, "N-rich": {"lowest of these sites": {"r²SCAN": "Mo site", "PBEsol": "Mo site", "RPBE": "Mo site", "optB86b-vdW": "Mo site"}, "each route's highest saddle over the guest on its lowest site, or in a pair with a vacancy where that lies lower, eV": {"as an interstitial": {"r²SCAN": 8.07, "PBEsol": 7.12, "RPBE": 6.46, "optB86b-vdW": 7.03}, "by Mo vacancies": {"r²SCAN": 2.34, "PBEsol": 2.44, "RPBE": 2.22, "optB86b-vdW": 2.34}}, "such a pair's depth under the lowest site, with its vacancy paid for and with no clusters, eV": {"on Mo sites": {"r²SCAN": 0.11, "PBEsol": -0.09, "RPBE": -0.06, "optB86b-vdW": -0.05}}, "lowest of these routes": {"r²SCAN": "by Mo vacancies", "PBEsol": "by Mo vacancies", "RPBE": "by Mo vacancies", "optB86b-vdW": "by Mo vacancies"}}}, "notes_on_the_results": {"doubts": ["With the quicker settings the perfect supercell distorts by itself, and gains 0.07 eV. Its defects may distort it differently, so their energies are uncertain by about that much.", "The route as an interstitial has doubts, which its own record lists.", "The route by Mo vacancies has doubts, which its own record lists."]}, "run_times": ["r²SCAN relaxation of the perfect supercell, in our DFT code (96 atoms): 48 s on 16 vCPUs (AMD EPYC).", "r²SCAN single points at the full cutoff, on the fine mesh with a search for lower electronic states, and on the coarse mesh, in our DFT code (96 atoms): 607 s on 16 vCPUs (AMD EPYC).", "single points in PBEsol, RPBE, optB86b-vdW, in our DFT code (96 atoms): 63 s on 8 vCPUs (AMD EPYC).", "relaxations of a reference crystal or molecule in each functional, in our DFT code, 8 runs (1 to 8 atoms): 6 to 66 s each on 8 vCPUs (AMD EPYC).", "a search for single sites' forms with the learned potential PET-OMat-S 1.0, which only proposes structures, 2 runs (96 atoms): 72 to 82 s each on 4 vCPUs (AMD EPYC).", "r²SCAN relaxations of one site, in our DFT code, 2 runs (96 atoms): 236 to 301 s each on 8 vCPUs (AMD EPYC 9755).", "r²SCAN single points at the full cutoff, on the fine mesh with a search for lower electronic states, and on the coarse mesh, in our DFT code, 5 runs (96 to 97 atoms): 22 to 55 s each on one H100.", "single points in PBEsol, RPBE, optB86b-vdW, in our DFT code, 3 runs (96 to 97 atoms): 24 to 37 s each on one H100.", "a search for forms and paths with the learned potential PET-OMat-S 1.0, which only proposes structures (97 atoms): 1,088 s on 8 vCPUs (Intel Xeon).", "a stretch of the search for the lowest path, which is many r²SCAN relaxations and elastic bands, in our DFT code, 2 runs (97 atoms): 634 to 775 s each on one H100.", "a search for forms and paths with the learned potential PET-MAD-S 1.6, which only proposes structures (97 atoms): 1,254 s on 8 vCPUs (AMD EPYC)."]}